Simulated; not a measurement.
{"series": "added S (3/4 for each (1×1) cell), on bare fcc (100) faces of the class: metal", "what_changes": "the material, and with it the slab's cell and thickness", "about": "These values are gathered from the members' own records, and the series may have further members that aren't given here. A pair of members is compared in the methods that have both. The methods disagree on it if two put it in opposite orders, each by more than any stated margin, and it's otherwise too close to tell if one is within that margin. Signs are counted likewise. A percentage is null where the mean size is within the margin. Agreement between methods doesn't show that they're right.", "quantities": [{"quantity": "the mean energy of 1/2 S₂(g) → S(surface), in eV", "methods_and_checks": [{"for": ["bare Ag(100), at 9.0 per nm²", "bare Al(100), at 9.4 per nm²", "bare Au(100), at 8.9 per nm²", "bare Cu(100), at 11.8 per nm²", "bare Ir(100), at 10.2 per nm²", "bare Rh(100), at 10.5 per nm²"], "about": "r²SCAN+rVV10, on the lowest structures that a search on learned potentials and DFT's relaxations found. A mean or a change counts from the starting surface. RPBE and rev-vdW-DF2 are single points on the r²SCAN+rVV10 structures and lattice, and of those only rev-vdW-DF2 has dispersion. The cell keeps the untreated lattice, so a modified layer can be strained. Energies have no zero-point, thermal or spin–orbit terms, and none is a barrier. Against measurements, r²SCAN+rVV10 overbound atoms on metals by a mean 12% of their bonds (28% for halogens), where RPBE erred by 5%, and its shifts of levels were off by 38%. Both missed our marks."}, {"for": ["bare Ni(100), at 12.5 per nm²"], "about": "r²SCAN+rVV10, on the lowest structures that a search on learned potentials and DFT's relaxations found. A mean or a change counts from the starting surface. The cell keeps the untreated lattice, so a modified layer can be strained. Energies have no zero-point, thermal or spin–orbit terms, and none is a barrier. Against measurements, r²SCAN+rVV10 overbound atoms on metals by a mean 12% of their bonds (28% for halogens), where RPBE erred by 5%, and its shifts of levels were off by 38%. Both missed our marks."}], "members": [{"member": "bare Ag(100), at 9.0 per nm²", "note": "Back bonds broken in the cell: 54. Added atoms that lie beneath a neighbour: 4. Atoms other than H, N, O, S and halogens that lie over 1.2 Å from the starting places that they best match: 10 Ag (up to 5.8 Å; 10 lifted by over 1.5 Å, and at most 4.1). With so many moved, another matching of the atoms could give far fewer broken and new bonds. New bonds among the surface's own atoms: 14 Ag–Ag.", "r²SCAN+rVV10": -1.31, "RPBE": -0.71, "rev-vdW-DF2": -1.14}, {"member": "bare Al(100), at 9.4 per nm²", "note": "Back bonds broken in the cell: 26. Added atoms that lie beneath a neighbour: 4. Atoms other than H, N, O, S and halogens that lie over 1.2 Å from the starting places that they best match: 5 Al (up to 3.0 Å; 2 lifted by over 1.5 Å, and at most 2.8). New bonds among the surface's own atoms: 3 Al–Al.", "r²SCAN+rVV10": -2.62, "RPBE": -2.06, "rev-vdW-DF2": -2.53}, {"member": "bare Au(100), at 8.9 per nm²", "note": "Back bonds broken in the cell: 40. Added atoms that lie beneath a neighbour: 4. Atoms other than H, N, O, S and halogens that lie over 1.2 Å from the starting places that they best match: 12 Au (up to 2.8 Å; 4 lifted by over 1.5 Å, and at most 2.8). With so many moved, another matching of the atoms could give far fewer broken and new bonds. New bonds among the surface's own atoms: 4 Au–Au.", "r²SCAN+rVV10": -1.06, "RPBE": -0.59, "rev-vdW-DF2": -1.0}, {"member": "bare Cu(100), at 11.8 per nm²", "note": "Back bonds broken in the cell: 50. Added atoms that lie beneath a neighbour: 6. Atoms other than H, N, O, S and halogens that lie over 1.2 Å from the starting places that they best match: 12 Cu (up to 3.0 Å; 10 lifted by over 1.5 Å, and at most 3.0). With so many moved, another matching of the atoms could give far fewer broken and new bonds. New bonds among the surface's own atoms: 2 Cu–Cu.", "r²SCAN+rVV10": -1.83, "RPBE": -1.26, "rev-vdW-DF2": -1.66}, {"member": "bare Ir(100), at 10.2 per nm²", "note": "The added atoms lie on the surface, and break none of its back bonds.", "r²SCAN+rVV10": -2.62, "RPBE": -1.85, "rev-vdW-DF2": -2.44}, {"member": "bare Ni(100), at 12.5 per nm²", "note": "Back bonds broken in the cell: 12. Added atoms that lie beneath a neighbour: 3. Atoms other than H, N, O, S and halogens that lie over 1.2 Å from the starting places that they best match: 3 Ni (up to 1.9 Å; 3 lifted by over 1.5 Å, and at most 1.9). Its own record lists a doubt.", "r²SCAN+rVV10": -2.54, "RPBE": -1.81, "rev-vdW-DF2": -2.43}, {"member": "bare Rh(100), at 10.5 per nm²", "note": "Back bonds broken in the cell: 12. Added atoms that lie beneath a neighbour: 3. Atoms other than H, N, O, S and halogens that lie over 1.2 Å from the starting places that they best match: 3 Rh (up to 1.8 Å; 3 lifted by over 1.5 Å, and at most 1.8). Its own record lists a doubt.", "r²SCAN+rVV10": -2.86, "RPBE": -2.08, "rev-vdW-DF2": -2.64}], "agreement": {"margin": 0.03, "all methods": {"on_each_member's_sign": {"agree": 7, "disagree": 0}, "on_each_pair's_order": {"agree": 18, "disagree": 0, "too_close_to_tell": 3}}, "RPBE against r²SCAN+rVV10": {"on_each_member's_sign": {"agree": 7, "disagree": 0}, "on_each_pair's_order": {"agree": 19, "disagree": 0, "too_close_to_tell": 2}, "mean_difference": 0.64, "mean_absolute_difference_as_percent_of_the_mean_size": 30.2, "mean_absolute_difference_in_changes_between_members_as_percent_of_their_mean_size": 17.1}, "rev-vdW-DF2 against r²SCAN+rVV10": {"on_each_member's_sign": {"agree": 7, "disagree": 0}, "on_each_pair's_order": {"agree": 19, "disagree": 0, "too_close_to_tell": 2}, "mean_difference": 0.143, "mean_absolute_difference_as_percent_of_the_mean_size": 6.7, "mean_absolute_difference_in_changes_between_members_as_percent_of_their_mean_size": 8.2}}}, {"quantity": "the change of the work function, in eV", "methods_and_checks": [{"for": ["bare Ag(100), at 9.0 per nm²", "bare Al(100), at 9.4 per nm²", "bare Au(100), at 8.9 per nm²", "bare Cu(100), at 11.8 per nm²", "bare Rh(100), at 10.5 per nm²"], "about": "r²SCAN+rVV10, on the lowest structures that a search on learned potentials and DFT's relaxations found. A mean or a change counts from the starting surface. RPBE and rev-vdW-DF2 are single points on the r²SCAN+rVV10 structures and lattice, and of those only rev-vdW-DF2 has dispersion. The cell keeps the untreated lattice, so a modified layer can be strained. Energies have no zero-point, thermal or spin–orbit terms, and none is a barrier. Against measurements, r²SCAN+rVV10 overbound atoms on metals by a mean 12% of their bonds (28% for halogens), where RPBE erred by 5%, and its shifts of levels were off by 38%. Both missed our marks. A rebuilt layer's shift of levels depends on the structure that its search ended in, which all the methods share. In 76 such layers a second search moved it by a mean 22% (0.24 eV) in r²SCAN+rVV10, and by up to 2 eV, with a change of sign. It moved 78 plain overlayers' shifts by a mean 4%, and seven of those by 0.05 to 0.5 eV."}, {"for": ["bare Ir(100), at 10.2 per nm²"], "about": "r²SCAN+rVV10, on the lowest structures that a search on learned potentials and DFT's relaxations found. A mean or a change counts from the starting surface. RPBE and rev-vdW-DF2 are single points on the r²SCAN+rVV10 structures and lattice, and of those only rev-vdW-DF2 has dispersion. The cell keeps the untreated lattice, so a modified layer can be strained. Energies have no zero-point, thermal or spin–orbit terms, and none is a barrier. Against measurements, r²SCAN+rVV10 overbound atoms on metals by a mean 12% of their bonds (28% for halogens), where RPBE erred by 5%, and its shifts of levels were off by 38%. Both missed our marks."}, {"for": ["bare Ni(100), at 12.5 per nm²"], "about": "r²SCAN+rVV10, on the lowest structures that a search on learned potentials and DFT's relaxations found. A mean or a change counts from the starting surface. The cell keeps the untreated lattice, so a modified layer can be strained. Energies have no zero-point, thermal or spin–orbit terms, and none is a barrier. Against measurements, r²SCAN+rVV10 overbound atoms on metals by a mean 12% of their bonds (28% for halogens), where RPBE erred by 5%, and its shifts of levels were off by 38%. Both missed our marks. A rebuilt layer's shift of levels depends on the structure that its search ended in, which all the methods share. In 76 such layers a second search moved it by a mean 22% (0.24 eV) in r²SCAN+rVV10, and by up to 2 eV, with a change of sign. It moved 78 plain overlayers' shifts by a mean 4%, and seven of those by 0.05 to 0.5 eV."}], "members": [{"member": "bare Ag(100), at 9.0 per nm²", "r²SCAN+rVV10": 0.85, "RPBE": 0.79, "rev-vdW-DF2": 0.7}, {"member": "bare Al(100), at 9.4 per nm²", "r²SCAN+rVV10": 0.36, "RPBE": 0.38, "rev-vdW-DF2": 0.45}, {"member": "bare Au(100), at 8.9 per nm²", "r²SCAN+rVV10": 0.68, "RPBE": 0.65, "rev-vdW-DF2": 0.49}, {"member": "bare Cu(100), at 11.8 per nm²", "r²SCAN+rVV10": 0.84, "RPBE": 0.78, "rev-vdW-DF2": 0.7}, {"member": "bare Ir(100), at 10.2 per nm²", "r²SCAN+rVV10": -0.48, "RPBE": -0.46, "rev-vdW-DF2": -0.55}, {"member": "bare Ni(100), at 12.5 per nm²", "note": "Its own record lists a doubt.", "r²SCAN+rVV10": 0.4, "RPBE": 0.35, "rev-vdW-DF2": 0.24}, {"member": "bare Rh(100), at 10.5 per nm²", "note": "Its own record lists a doubt.", "r²SCAN+rVV10": 0.22, "RPBE": 0.21, "rev-vdW-DF2": 0.05}], "agreement": {"margin": 0.03, "RPBE against r²SCAN+rVV10": {"on_each_member's_sign": {"agree": 7, "disagree": 0}, "on_each_pair's_order": {"agree": 19, "disagree": 0, "too_close_to_tell": 2}, "mean_difference": -0.0243, "mean_absolute_difference_as_percent_of_the_mean_size": 6.5, "mean_absolute_difference_in_changes_between_members_as_percent_of_their_mean_size": 7.9}, "rev-vdW-DF2 against r²SCAN+rVV10": {"on_each_member's_sign": {"agree": 7, "disagree": 0}, "on_each_pair's_order": {"agree": 19, "disagree": 1, "too_close_to_tell": 1}, "mean_difference": -0.113, "mean_absolute_difference_as_percent_of_the_mean_size": 25.3, "mean_absolute_difference_in_changes_between_members_as_percent_of_their_mean_size": 19.1}}}]}